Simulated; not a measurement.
{"series": "Ions by the loss of Et from Ru(EtCp)Et(CO)ₙ, in the gas", "what_changes": "the number of CO ligands, n", "about": "These values are gathered from the members' own records, and the series may have further members that aren't given here. A pair of members is compared in the methods that have both. The methods disagree on it if two put it in opposite orders, each by more than any stated margin, and it's otherwise too close to tell if one is within that margin. Signs are counted likewise. A percentage is null where the mean size is within the margin. Agreement between methods doesn't show that they're right.", "quantities": [{"quantity": "the threshold at 0 K of dissociative attachment, with the electron on what is lost, in eV", "methods_and_checks": ["A threshold is the least energy that an electron has to bring for the parts at rest, with no barrier or resonance calculated, and a negative one means that the step gives out energy. Single points in PySCF, in a triple-zeta basis with diffuse functions (quadruple zeta for CCSD(T)), on ωB97X-D3(BJ) structures, with a shared spin–orbit shift and, unless the value is vertical, zero-point energy. A member may never have been made. Each ion has the lowest form that any start reached. Other isomers weren't searched for, and may lie lower. Thresholds of attachment aren't checked against measurements."], "members": [{"member": "e⁻ + Ru(EtCp)Et → Ru(EtCp) + C2H5⁻", "note": "Ru(EtCp)Et has 1 further Ru–C contact at a bonding distance (2.30 Å) and 1 further Ru–H contact at a bonding distance (1.82 Å).", "ωB97M-V": 3.37, "PBE0-D3(BJ)": 3.48, "r²SCAN-D4": 3.55, "B2GP-PLYP-D3(BJ)": 3.59}, {"member": "e⁻ + Ru(EtCp)Et(CO) → Ru(EtCp)(CO) + C2H5⁻", "note": "Ru(EtCp)Et(CO) has 1 further Ru–C contact at a bonding distance (2.25 Å) and 1 further Ru–H contact at a bonding distance (1.74 Å).", "ωB97M-V": 3.19, "PBE0-D3(BJ)": 3.29, "r²SCAN-D4": 3.26, "B2GP-PLYP-D3(BJ)": 3.5}, {"member": "e⁻ + Ru(EtCp)Et(CO)2 → Ru(EtCp)(CO)2 + C2H5⁻", "ωB97M-V": 2.44, "PBE0-D3(BJ)": 2.5, "r²SCAN-D4": 2.45, "B2GP-PLYP-D3(BJ)": 2.68}], "agreement": {"margin": 0.05, "all methods": {"on_each_member's_sign": {"agree": 3, "disagree": 0}, "on_each_pair's_order": {"agree": 3, "disagree": 0}}, "PBE0-D3(BJ) against ωB97M-V": {"on_each_member's_sign": {"agree": 3, "disagree": 0}, "on_each_pair's_order": {"agree": 3, "disagree": 0}, "mean_difference": 0.09, "mean_absolute_difference_as_percent_of_the_mean_size": 3.0, "mean_absolute_difference_in_changes_between_members_as_percent_of_their_mean_size": 5.4}, "r²SCAN-D4 against ωB97M-V": {"on_each_member's_sign": {"agree": 3, "disagree": 0}, "on_each_pair's_order": {"agree": 3, "disagree": 0}, "mean_difference": 0.0867, "mean_absolute_difference_as_percent_of_the_mean_size": 2.9, "mean_absolute_difference_in_changes_between_members_as_percent_of_their_mean_size": 18.3}, "B2GP-PLYP-D3(BJ) against ωB97M-V": {"on_each_member's_sign": {"agree": 3, "disagree": 0}, "on_each_pair's_order": {"agree": 3, "disagree": 0}, "mean_difference": 0.257, "mean_absolute_difference_as_percent_of_the_mean_size": 8.6, "mean_absolute_difference_in_changes_between_members_as_percent_of_their_mean_size": 9.7}}}, {"quantity": "the threshold at 0 K of dissociative ionisation, in eV", "methods_and_checks": ["A threshold is the least energy that an electron has to bring for the parts at rest, with no barrier or resonance calculated, and a negative one means that the step gives out energy. Single points in PySCF, in a triple-zeta basis with diffuse functions (quadruple zeta for CCSD(T)), on ωB97X-D3(BJ) structures, with a shared spin–orbit shift and, unless the value is vertical, zero-point energy. A member may never have been made. Each ion has the lowest form that any start reached. Other isomers weren't searched for, and may lie lower. The check that follows covers only the members that are marked as within it. On 16 measured thresholds of dissociative ionisation (of halomethanes, three hydrides and three carbonyls), ωB97M-V is off by a mean of 0.25 eV (2.1%), which passes the limit of 3% that was set beforehand, as do its trends."], "members": [{"member": "e⁻ + Ru(EtCp)Et → Ru(EtCp)⁺ + C2H5 + 2 e⁻", "note": "Ru(EtCp)Et has 1 further Ru–C contact at a bonding distance (2.30 Å) and 1 further Ru–H contact at a bonding distance (1.82 Å).", "ωB97M-V": 8.65, "PBE0-D3(BJ)": 8.59, "r²SCAN-D4": 8.62, "B2GP-PLYP-D3(BJ)": 8.63}, {"member": "e⁻ + Ru(EtCp)Et(CO) → Ru(EtCp)(CO)⁺ + C2H5 + 2 e⁻", "note": "Ru(EtCp)Et(CO) has 1 further Ru–C contact at a bonding distance (2.25 Å) and 1 further Ru–H contact at a bonding distance (1.74 Å).", "ωB97M-V": 9.15, "PBE0-D3(BJ)": 9.19, "r²SCAN-D4": 9.2, "B2GP-PLYP-D3(BJ)": 9.33}, {"member": "e⁻ + Ru(EtCp)Et(CO)2 → Ru(EtCp)(CO)2⁺ (rearranged) + C2H5 + 2 e⁻", "note": "Ru(EtCp)(CO)2⁺ has 1 new Ru–H contact at a bonding distance (2.02 Å). So this value isn't comparable with an intact ion's.", "ωB97M-V": 8.73, "PBE0-D3(BJ)": 8.79, "r²SCAN-D4": 8.8, "B2GP-PLYP-D3(BJ)": 8.95}], "agreement": {"margin": 0.05, "all methods": {"on_each_member's_sign": {"agree": 3, "disagree": 0}, "on_each_pair's_order": {"agree": 3, "disagree": 0}}, "PBE0-D3(BJ) against ωB97M-V": {"on_each_member's_sign": {"agree": 3, "disagree": 0}, "on_each_pair's_order": {"agree": 3, "disagree": 0}, "mean_difference": 0.0133, "mean_absolute_difference_as_percent_of_the_mean_size": 0.6, "mean_absolute_difference_in_changes_between_members_as_percent_of_their_mean_size": 24.0}, "r²SCAN-D4 against ωB97M-V": {"on_each_member's_sign": {"agree": 3, "disagree": 0}, "on_each_pair's_order": {"agree": 3, "disagree": 0}, "mean_difference": 0.03, "mean_absolute_difference_as_percent_of_the_mean_size": 0.6, "mean_absolute_difference_in_changes_between_members_as_percent_of_their_mean_size": 20.0}, "B2GP-PLYP-D3(BJ) against ωB97M-V": {"on_each_member's_sign": {"agree": 3, "disagree": 0}, "on_each_pair's_order": {"agree": 3, "disagree": 0}, "mean_difference": 0.127, "mean_absolute_difference_as_percent_of_the_mean_size": 1.6, "mean_absolute_difference_in_changes_between_members_as_percent_of_their_mean_size": 48.0}}}, {"quantity": "the threshold at 0 K of dissociative attachment, with the electron on what remains, in eV", "methods_and_checks": ["A threshold is the least energy that an electron has to bring for the parts at rest, with no barrier or resonance calculated, and a negative one means that the step gives out energy. Single points in PySCF, in a triple-zeta basis with diffuse functions (quadruple zeta for CCSD(T)), on ωB97X-D3(BJ) structures, with a shared spin–orbit shift and, unless the value is vertical, zero-point energy. A member may never have been made. Each ion has the lowest form that any start reached. Other isomers weren't searched for, and may lie lower. Thresholds of attachment aren't checked against measurements."], "members": [{"member": "e⁻ + Ru(EtCp)Et → Ru(EtCp)⁻ + C2H5", "note": "Ru(EtCp)Et has 1 further Ru–C contact at a bonding distance (2.30 Å) and 1 further Ru–H contact at a bonding distance (1.82 Å). The methods disagree on the spin of Ru(EtCp)⁻: the quintet is lower in ωB97M-V, by up to 0.06 eV. The relaxed Ru(EtCp)⁻ is taken as the triplet in every method.", "ωB97M-V": 2.75, "PBE0-D3(BJ)": 2.58, "r²SCAN-D4": 2.45, "B2GP-PLYP-D3(BJ)": 2.75}, {"member": "e⁻ + Ru(EtCp)Et(CO) → Ru(EtCp)(CO)⁻ + C2H5", "note": "Ru(EtCp)Et(CO) has 1 further Ru–C contact at a bonding distance (2.25 Å) and 1 further Ru–H contact at a bonding distance (1.74 Å).", "ωB97M-V": 1.88, "PBE0-D3(BJ)": 1.73, "r²SCAN-D4": 1.53, "B2GP-PLYP-D3(BJ)": 1.81}, {"member": "e⁻ + Ru(EtCp)Et(CO)2 → Ru(EtCp)(CO)2⁻ + C2H5", "ωB97M-V": 0.51, "PBE0-D3(BJ)": 0.38, "r²SCAN-D4": 0.2, "B2GP-PLYP-D3(BJ)": 0.23}], "agreement": {"margin": 0.05, "all methods": {"on_each_member's_sign": {"agree": 3, "disagree": 0}, "on_each_pair's_order": {"agree": 3, "disagree": 0}}, "PBE0-D3(BJ) against ωB97M-V": {"on_each_member's_sign": {"agree": 3, "disagree": 0}, "on_each_pair's_order": {"agree": 3, "disagree": 0}, "mean_difference": -0.15, "mean_absolute_difference_as_percent_of_the_mean_size": 8.8, "mean_absolute_difference_in_changes_between_members_as_percent_of_their_mean_size": 1.8}, "r²SCAN-D4 against ωB97M-V": {"on_each_member's_sign": {"agree": 3, "disagree": 0}, "on_each_pair's_order": {"agree": 3, "disagree": 0}, "mean_difference": -0.32, "mean_absolute_difference_as_percent_of_the_mean_size": 18.7, "mean_absolute_difference_in_changes_between_members_as_percent_of_their_mean_size": 2.2}, "B2GP-PLYP-D3(BJ) against ωB97M-V": {"on_each_member's_sign": {"agree": 3, "disagree": 0}, "on_each_pair's_order": {"agree": 3, "disagree": 0}, "mean_difference": -0.117, "mean_absolute_difference_as_percent_of_the_mean_size": 6.8, "mean_absolute_difference_in_changes_between_members_as_percent_of_their_mean_size": 12.5}}}]}